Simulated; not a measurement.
{"formula": "BaYAgO3", "space_group": "P2_1/m", "property": "relaxed structure and formation energy", "method": {"name": "r²SCAN", "program": "dft", "known_error": "On oxides and halides in our tests, it missed measured formation enthalpies by 0.07 eV per atom and volumes by 1% on average. Its competing phases and elements may have used one too. Put on one zero, their energies agreed within 0.13 meV per atom in nine of ten, but about one magnetic run in fifty ended in another state."}, "notes": ["A learned potential took the relaxation's first steps, and DFT finished it. No distortion of lower symmetry was looked for, except any that an order of spins or orbitals brings, so the crystal may be unstable against one.", "The hull is built from a list of measured and predicted phases of these elements, in the same method. Most of those were relaxed by a learned potential and then loosely by DFT, which in a few left the potential's cell as it was.", "In our tests the cohesive energies of 22 transition metals missed by 0.4 eV per atom on average, and a compound carries its elements' errors in proportion.", "A label such as O1 counts that element's sites, in the structure's order.", "Our list of phases has no other structure of this formula, so none was compared.", "r²SCAN puts Cu's and Ag's filled d levels too high, so such a compound's gap is typically 0.8 to 1.5 eV too narrow, and can close."], "values": {"formation_energy_eV_per_atom": -2.573, "energy_above_hull_meV_per_atom": 62, "cohesive_energy_eV_per_atom": 5.5, "band_gap_eV": 2.69, "gap_is_direct": false, "least_direct_gap_eV": 2.93, "density_g_per_cm3": 5.7, "volume_Å3_per_atom": 18.54, "magnetic_order": "none", "dimensions_of_bonding": 3, "is_polar": false, "nearest_neighbours_Å": {"Ag–O": 2.05, "Y–O": 2.19, "Ba–O": 2.51}, "neighbours": {"Ag": "2 O at 2.05 Å (172° apart) and 2 Ag at 3.11 Å", "Ba": "6 O (5 at 2.51 to 2.85 and 1 at 3.33 Å)", "Y": "6 O at 2.19 to 2.40 Å [YO₆ octahedron, angles 78 to 105°]", "O1": "1 Ag at 2.05 Å, 2 Y at 2.27 Å and 1 Ba at 2.56 Å", "O2": "1 Ag at 2.05 Å, 1 Y at 2.19 Å and 2 Ba at 2.51 Å", "O3": "3 Y (1 at 2.37 and 2 at 2.40 Å) and 3 Ba (2 at 2.85 and 1 at 3.33 Å)"}, "shortest_distances_of_other_pairs_Å": {"Ag–Y": 3.54, "Y–Y": 3.54, "Ba–Ba": 3.61, "Ag–Ba": 3.72, "Ba–Y": 3.77}, "lowest_mixture_of_other_formulas": [{"formula": "Ba2AgO3", "space_group": "Immm", "share_of_atoms": 0.5, "formation_energy_eV_per_atom": -2.044, "structure_is_by_analogy": true}, {"formula": "Y2O3", "space_group": "Ia-3", "share_of_atoms": 0.417, "formation_energy_eV_per_atom": -3.871, "structure_is_from": "the Materials Project"}, {"formula": "Ag", "share_of_atoms": 0.083}], "energy_above_that_mixture_meV_per_atom": 62}, "structure": {"cell": {"a": 6.893, "b": 3.608, "c": 9.23, "beta": 104.18}, "sites": [["Ag", "2e", 0.1848, 0.25, 0.0023], ["Ba", "2e", 0.4601, 0.25, 0.6918], ["Y", "2e", 0.0376, 0.25, 0.3439], ["O", "2e", 0.131, 0.25, 0.7741], ["O", "2e", 0.2825, 0.25, 0.2306], ["O", "2e", 0.8083, 0.25, 0.4976]], "relaxed_in": "r²SCAN", "before_relaxation": {"source": "a calculated one from the Alexandria database", "space_group": "P2_1/m", "cell": {"a": 6.972, "b": 3.659, "c": 9.35, "beta": 104.47}, "sites": [["Ag", "2e", 0.1841, 0.25, 0.0029], ["Ba", "2e", 0.4587, 0.25, 0.692], ["Y", "2e", 0.0377, 0.25, 0.344], ["O", "2e", 0.1305, 0.25, 0.7743], ["O", "2e", 0.2828, 0.25, 0.2319], ["O", "2e", 0.8089, 0.25, 0.4967]]}}, "notes_on_the_results": {"notes": ["Through its 6 O, Ba shares edges with 4 Ba and 5 Y, and corners with 3 Y. Through its 6 O, Y shares edges with 5 Ba and 4 Y, and corners with 3 Ba. That count leaves out Ag.", "The formation energy is relative to fcc Ag, bcc Ba, hcp Y (ferromagnetic in r²SCAN, unlike the real metal; the moments lower that metal by about 40 meV per Y atom) and O₂ molecules.", "No moments survive from a start with parallel spins.", "The band gap is indirect, from a point near k = (0.03, 0.31, 0.47) to Γ. The least direct gap lies at Γ. Here k is in the reciprocal axes of the conventional cell."]}, "run_times": {"relaxation_and_ground_state": ["The learned potential PET-MAD, first guess at the structure, which DFT may not use (12 atoms): 10 s on 4 vCPUs (AMD EPYC).", "r²SCAN single point, 2 runs (12 atoms): 19 s (48 k-points, spin-polarised) and 19 s (168 k-points) on 4 vCPUs (AMD EPYC).", "r²SCAN relaxation (12 atoms, 48 k-points, 5 steps): 18 s on 4 vCPUs (AMD EPYC).", "r²SCAN single point with band energies (12 atoms, 48 k-points, bands at 109 k-points): 12 s on 16 vCPUs (AMD EPYC).", "r²SCAN single point with band energies, 2 runs (12 atoms, 48 k-points): 13 s (bands at 15 k-points) and 19 s (bands at 44 k-points) on 4 vCPUs (AMD EPYC).", "Together these used 9.7 vCPU-minutes."]}}